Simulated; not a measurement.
{"formula": "La6P2Te3S", "space_group": "C2/m", "property": "surface energy and work function", "of": {"face": "(1 0 0)", "termination": "La, with PTe at 0.15 Å, La at 0.27 Å, La at 3.10 Å and TeS at 3.25 Å beneath it as cut"}, "method": {"name": "r²SCAN+rVV10 on a slab", "program": "dft", "known_error": "In our r²SCAN tests, work functions were 0.2 eV too low on average and up to 0.7 (37 faces of 16 crystals), and five elements' mean surface energies within 21% of measurement; compounds' are untested."}, "notes": ["The surface stress is rough: in our test on one face of a metal, it went from 0.8 to 1.9 N/m with the mesh and the thickness.", "The cut breaks 5.2 La–P (2.97 Å) and 5.2 La–Te (3.26 Å) bonds per nm², for the two new faces together.", "The slab is bare and stoichiometric. A learned potential (PET-OMat) chose its cut and starting positions, from which r²SCAN+rVV10 relaxed it. A reconstruction may have been missed, and no other thickness was tried.", "The values leave out spin–orbit coupling."], "values": {"surface_energy_J_per_m2": 0.75, "work_function_eV": 2.88, "tensile_surface_stress_averaged_over_directions_N_per_m": 1.1, "outer_atoms_move_out_from_slab_middle_A": {"La": -0.19}}, "structure": {"cell": {"a": 19.37, "b": 4.34, "c": 8.921, "beta": 105.58}, "sites": [["La", "4i", 0.1597, 0, 0.6036], ["La", "4i", 0.1744, 0, 0.0643], ["La", "4i", 0.4916, 0, 0.268], ["P", "4i", 0.3337, 0, 0.1677], ["Te", "2a", 0, 0, 0], ["Te", "4i", 0.3336, 0, 0.6662], ["S", "2c", 0, 0, 0.5]], "relaxed_in": "r²SCAN+rVV10", "starting_structure": "a calculated one from the Alexandria database", "slab": {"atoms": 24, "thickness_A": 18.7, "surface_cell": {"a": 4.34, "b": 8.92, "gamma": 90.0}}}, "ground_state": {"method": "r²SCAN+rVV10", "program": "dft", "energy_above_hull_meV_per_atom": 1, "magnetic_order": "none"}, "notes_on_the_results": {"notes": ["Another cut of this face gives 0.71 J/m², as the mean of its two sides."]}, "run_times": {"this_property": ["The learned potential PET-OMat, first guess at the structure, which DFT may not use (12 atoms): 7 s on 4 vCPUs (Intel Xeon).", "The learned potential PET-OMat, screening and relaxations of candidate slabs, 3 runs (at most 112 atoms): from 30 s (1 face) to 4.4 min (16 faces) on 16 vCPUs, summing to 5.6 min.", "r²SCAN+rVV10 relaxation in a fixed cell, 5 runs (cell with vacuum): from 45 s (24 atoms, 45 k-points, 4 steps) to 2.4 min (24 atoms, 36 k-points, 4 steps) on 16 vCPUs, summing to 7.7 min.", "r²SCAN+rVV10 single point, 9 runs: from 69 s (12 atoms, 624 k-points) to 3.0 min (48 atoms, 39 k-points, cell with vacuum) on 16 vCPUs, summing to 15 min.", "Together these used 7.6 vCPU-hours.", "These runs were for 5 cuts of its faces together."]}}